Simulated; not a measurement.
{"formula": "Sr2PuHfN4", "space_group": "P2/m", "property": "electric field gradients and quadrupole couplings", "method": {"name": "r²SCAN", "program": "dft", "known_error": "In our tests on 74 crystals, none a known magnet or with a U, 83 quadrupole couplings lay typically 10% from the measured ones, but small ones can be far off, and in four salts with nearly degenerate d orbitals Fe's Mössbauer splittings were mostly 1.6 to 3 times too large."}, "notes": ["The gradients are for atoms at rest. Vzz is the tensor's principal value of largest size. A coupling is the size of eQVzz/h, for the isotope's tabulated quadrupole moment Q (Stone, IAEA, INDC(NDS)-0833, 2021). A site's number counts its element's sites in the structure's order.", "Spin–orbit coupling is left out, which can move the gradients at and beside Pu and Hf. In our tests it moved some heavy elements' by next to nothing, and Bi's in Bi₂Se₃ by over half.", "The gradients are those of the magnetic state, whose order, uneven filling of the orbitals or slight distortion can give a site a gradient or an asymmetry that the structure's symmetry forbids. Where it makes a site's atoms differ, the largest is given. An NQR line leaves out the hyperfine field of that order, which would split it.", "The remaining notes are on the crystal's structure and ground state.", "A partly filled 5f shell has several states in r²SCAN, and a calculation can end in one that is up to 0.1 eV per atom above the lowest, with another gap and another ranking of the magnetic orders. In our tests, r²SCAN's volumes for metals with moments on plutonium ran from 6% too small to 10% too large.", "The ground state's moments on plutonium are the spins alone, without the orbital moments that spin–orbit coupling brings. The real moments on plutonium, and their order, may be quite different, and in many such metals they vanish.", "DFT can miss strong correlation in the 5f bands of plutonium, so the real states at the Fermi level may be quite different.", "r²SCAN can give a metal moments that are too large, or that the real one lacks, and can choose the wrong order."], "caution": "Some of these results are doubtful; see the notes after them.", "values": {"sites": {"Sr1": {"Vzz_1e21_V_per_m2": -8.25, "asymmetry": 0.09, "isotope": "87Sr", "quadrupole_coupling_size_MHz": 60.9, "highest_NQR_line_MHz": 10.1}, "Sr2": {"Vzz_1e21_V_per_m2": -10.5, "asymmetry": 0.0, "isotope": "87Sr", "quadrupole_coupling_size_MHz": 77.1, "highest_NQR_line_MHz": 12.8}, "Pu": {"Vzz_1e21_V_per_m2": null}, "Hf": {"Vzz_1e21_V_per_m2": 12.2, "asymmetry": 0.77, "isotope": "177Hf", "quadrupole_coupling_size_MHz": 993, "highest_NQR_line_MHz": 199}, "N1": {"Vzz_1e21_V_per_m2": 0.92, "asymmetry": 0.69, "Vzz_axis": "at 32° to its shortest bond (to Hf)", "isotope": "14N", "quadrupole_coupling_size_MHz": 0.452, "highest_NQR_line_MHz": 0.417}, "N2": {"Vzz_1e21_V_per_m2": -0.76, "asymmetry": 0.04, "Vzz_axis": "towards a neighbouring Pu", "isotope": "14N", "quadrupole_coupling_size_MHz": 0.374, "highest_NQR_line_MHz": 0.285}}}, "structure": {"cell": {"a": 5.993, "b": 3.463, "c": 6.239, "beta": 108.48}, "sites": [["Sr", "1a", 0, 0, 0], ["Sr", "1e", 0.5, 0.5, 0], ["Pu", "1f", 0, 0.5, 0.5], ["Hf", "1g", 0.5, 0, 0.5], ["N", "2m", 0.2459, 0, 0.6997], ["N", "2n", 0.2753, 0.5, 0.3]], "relaxed_in": "r²SCAN", "starting_structure": "a calculated one from the Alexandria database"}, "ground_state": {"method": "r²SCAN", "program": "dft", "energy_above_hull_meV_per_atom": 35, "magnetic_order": "ferromagnetic", "kind_of_order_is_decided_in_this_method": false}, "notes_on_the_results": {"notes": ["In 10²¹ V/m², Vzz comes out as +45.1 (asymmetry 0.19) at Pu. That isn't given as a value, since the f shell may be partly filled, and this calculation can't be relied on for which of its orbitals are filled.", "By Löwdin's projections, N1's p orbital along the axis of Vzz holds 1.36 electrons, and the two across it 1.38 each on average; N2's p orbital along the axis of Vzz holds 1.39 electrons, and the two across it 1.39 each on average. These counts move charge from anions to cations, so they compare only between sites with like neighbours, and to about 0.03 electron. In our tests an imbalance of under 0.2 electron followed the gradient poorly.", "At Sr1, Sr2 and Hf, a coarser mesh of k-points may change the gradient by up to a quarter, or by 0.04 × 10²¹ V/m² where it is small.", "The remaining notes are on the crystal's structure and ground state.", "The magnetic order is undecided, since the lowest states are too close to rank with confidence.", "The gap depends on the order: in r²SCAN and on the same k-points, another state, with opposed spins and no net moment, has a gap of 0.21 eV.", "The ground state's bands, in r²SCAN, touch or overlap only slightly, and that functional can close a real gap."]}, "run_times": {"this_property": ["r²SCAN single point with electric field gradients, 2 runs (8 atoms, spin-polarised): 53 s (1,458 k-points) and 98 s (3,168 k-points) on 16 vCPUs (AMD EPYC).", "r²SCAN single point (8 atoms, 960 k-points, spin-polarised): 89 s on 16 vCPUs (Intel Xeon).", "Together these used 64 vCPU-minutes."]}}